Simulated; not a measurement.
{"series": "Knocking atoms off a rearranged form of amorphous HfO₂ with F, then modified (added HF: 1 in the cell, or 0.8 per nm²), along the normal", "what_changes": "the kicked atoms", "about": "These values are gathered from the members' own records, and the series may have further members that aren't given here. A pair of members is compared in the methods that have both. The methods disagree on it if two put it in opposite orders, each by more than any stated margin, and it's otherwise too close to tell if one is within that margin. Signs are counted likewise. A percentage is null where the mean size is within the margin. Agreement between methods doesn't show that they're right.", "quantities": [{"quantity": "the least kick that takes it off, in eV", "methods_and_checks": ["Molecular dynamics in r²SCAN in VASP, on few k-points, with each threshold found to within 3%. Where surfaces are compared, each has one site, chosen for its few bonds to the host, and beside a foreign atom if any is. It needn't be the easiest site. A group's atoms all get the same velocity, and the threshold for a recoil of just one of them could be quite different. A sample was searched again in other functionals. Three thresholds in r²SCAN were checked against electron-beam damage. A threshold's largest part is the energy to free an atom, which was checked by 24 elements' cohesive energies, without zero-point or spin–orbit terms. In r²SCAN those are a mean of 0.36 eV (6%) off, and the differences between elements 0.51 eV (25%), of which 94% have the right sign. The three thresholds meet the marks that were set beforehand, and those differences miss theirs, of 20%. Neither check has a surface of this sort, so it's unchecked."], "members": [{"member": "H from atom 98, with 1 bond to O", "r²SCAN": 7.75}, {"member": "Hf from atom 78, with 6 bonds to F and O", "note": "HfFO(OH) leaves. It probably has to squeeze past another atom. Its own record lists doubts.", "r²SCAN": 19.4}, {"member": "HfF from atom 63, with 7 bonds to F and O", "note": "HfF₄ leaves. Its own record lists doubts.", "r²SCAN": 15.9}, {"member": "HfF₅ from atom 63, with 7 bonds to Hf and O", "note": "HfF₄ leaves. Its own record lists doubts.", "r²SCAN": 8.25}, {"member": "OH from atom 88, with 2 bonds to Hf", "r²SCAN": 10.7}]}, {"quantity": "the frozen removal energy, in eV", "methods_and_checks": ["In VASP, on few k-points. The energy to take the kicked atoms far away with every atom frozen, theirs and the slab's, as single points on the r²SCAN structure. The slab and the free atoms are each neutral, and each the lowest that a few starting spins led to. The other methods start from r²SCAN's electronic states, and only rVV10 has long-range dispersion. Nothing relaxes, so it's more than a desorption energy. It can't be measured."], "members": [{"member": "H from atom 98, with 1 bond to O", "r²SCAN": 5.47, "r²SCAN+rVV10": 5.51, "PBEsol": 5.56, "RPBE": 5.11, "HSE06": 5.52}, {"member": "Hf from atom 78, with 6 bonds to F and O", "note": "Its own record lists doubts.", "r²SCAN": 25.4, "r²SCAN+rVV10": 25.73, "PBEsol": 25.3, "RPBE": 22.81, "HSE06": 25.44}, {"member": "HfF from atom 63, with 7 bonds to F and O", "note": "Its own record lists doubts.", "r²SCAN": 20.8}, {"member": "HfF₅ from atom 63, with 7 bonds to Hf and O", "note": "Its own record lists doubts.", "r²SCAN": 15.38, "r²SCAN+rVV10": 15.85, "PBEsol": 14.56, "RPBE": 12.21, "HSE06": 15.24}, {"member": "OH from atom 88, with 2 bonds to Hf", "r²SCAN": 6.55, "r²SCAN+rVV10": 6.67, "PBEsol": 6.77, "RPBE": 5.92, "HSE06": 6.4}], "agreement": {"margin": 0.1, "all methods": {"on_each_member's_sign": {"agree": 4, "disagree": 0}, "on_each_pair's_order": {"agree": 6, "disagree": 0}}, "r²SCAN+rVV10 against r²SCAN": {"on_each_member's_sign": {"agree": 4, "disagree": 0}, "on_each_pair's_order": {"agree": 6, "disagree": 0}, "mean_difference": 0.24, "mean_absolute_difference_as_percent_of_the_mean_size": 1.8, "mean_absolute_difference_in_changes_between_members_as_percent_of_their_mean_size": 2.2}, "PBEsol against r²SCAN": {"on_each_member's_sign": {"agree": 4, "disagree": 0}, "on_each_pair's_order": {"agree": 6, "disagree": 0}, "mean_difference": -0.152, "mean_absolute_difference_as_percent_of_the_mean_size": 2.3, "mean_absolute_difference_in_changes_between_members_as_percent_of_their_mean_size": 4.8}, "RPBE against r²SCAN": {"on_each_member's_sign": {"agree": 4, "disagree": 0}, "on_each_pair's_order": {"agree": 6, "disagree": 0}, "mean_difference": -1.69, "mean_absolute_difference_as_percent_of_the_mean_size": 12.8, "mean_absolute_difference_in_changes_between_members_as_percent_of_their_mean_size": 15.1}, "HSE06 against r²SCAN": {"on_each_member's_sign": {"agree": 4, "disagree": 0}, "on_each_pair's_order": {"agree": 6, "disagree": 0}, "mean_difference": -0.05, "mean_absolute_difference_as_percent_of_the_mean_size": 0.7, "mean_absolute_difference_in_changes_between_members_as_percent_of_their_mean_size": 1.1}}}]}